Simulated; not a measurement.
{"formula": "K2NpHfS4", "space_group": "P2/m", "property": "band gap", "method": {"name": "HSE06, without phonons or spin–orbit coupling", "program": "dft", "known_error": "In our tests HSE06 left no gap in two magnets that are measured to have one of about 1 eV or more."}, "notes": ["The calculation keeps the crystal's symmetry, so it could miss a gap that needs orbitals or charges to order, or atoms to pair.", "The remaining notes are on the crystal's structure and ground state.", "A partly filled 5f shell has several states in r²SCAN, and a calculation can end in one that is up to 0.1 eV per atom above the lowest, with another gap and another ranking of the magnetic orders. In our tests, r²SCAN's volumes for metals with moments on uranium, plutonium or americium ran from 6% too small to 15% too large.", "The ground state's moments on neptunium are the spins alone, without the orbital moments that spin–orbit coupling brings. The real moments on neptunium, and their order, may be quite different, and in many such metals they vanish.", "DFT can miss strong correlation in the 5f bands of neptunium, so the real states at the Fermi level may be quite different.", "r²SCAN can give a metal moments that are too large, or that the real one lacks, and can choose the wrong order."], "caution": "Some of these results are doubtful; see the notes after them.", "values": {"band_gap_eV": 0.0}, "structure": {"cell": {"a": 6.843, "b": 3.914, "c": 7.675, "beta": 106.75}, "sites": [["K", "1a", 0, 0, 0], ["K", "1e", 0.5, 0.5, 0], ["Np", "1f", 0, 0.5, 0.5], ["Hf", "1g", 0.5, 0, 0.5], ["S", "2m", 0.2589, 0, 0.707], ["S", "2n", 0.2859, 0.5, 0.3028]], "relaxed_in": "r²SCAN", "starting_structure": "a calculated one from the Alexandria database"}, "ground_state": {"method": "r²SCAN", "program": "dft", "energy_above_hull_meV_per_atom": 51, "band_gap_eV": 0.0, "band_gap_with_spin_orbit_eV": 0.0, "magnetic_order": "antiferromagnetic"}, "notes_on_the_results": {"notes": ["HSE06's state is the lower of two that were found with the d or f orbitals filled differently, by 5 meV per atom."]}, "run_times": {"this_property": ["HSE06 single point with band energies, 2 runs (16 atoms, 48 k-points, bands at 9 k-points, spin-polarised): 16 to 21 min each on 32 vCPUs (Intel Xeon).", "PBEsol+U single point, 3 runs (16 atoms, 9 k-points, spin-polarised): 15 s to 3.1 min each on 4 vCPUs (Intel Xeon), summing to 3.8 min.", "PBEsol+U search for the lowest filling of the orbitals (16 atoms, 9 k-points, spin-polarised, light settings): 97 s on 4 vCPUs (Intel Xeon).", "Together these used 20 vCPU-hours."]}}